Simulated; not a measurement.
{"formula": "Co3Ga2", "space_group": "P4/mmm", "property": "relaxed structure and formation energy", "method": {"name": "r²SCAN", "program": "dft", "known_error": "On magnetic metals in our tests, it missed measured formation enthalpies by 0.08 eV per atom and volumes by 2% on average. Its competing phases and elements may have used one too. Put on one zero, their energies agreed within 0.13 meV per atom in nine of ten, but about one magnetic run in fifty ended in another state."}, "notes": ["A learned potential took the relaxation's first steps, and DFT finished it. No distortion of lower symmetry was looked for, except any that an order of spins or orbitals brings, so the crystal may be unstable against one.", "The hull is built from a list of measured and predicted phases of these elements, in the same method. Most of those were relaxed by a learned potential and then loosely by DFT, which in a few left the potential's cell as it was.", "In our tests the cohesive energies of 22 transition metals missed by 0.4 eV per atom on average, and a compound carries its elements' errors in proportion.", "The states at the Fermi level are averaged over about 0.1 eV.", "A label such as Co1 counts that element's sites, in the structure's order.", "The formation energy is relative to ferromagnetic fcc Co (lower in r²SCAN than its usual form) and α-Ga.", "Our list of phases has no other structure of this formula, so none was compared.", "r²SCAN puts the magnetic metals Cr, Fe and Co too low in energy beside many of their compounds, so one that has been made can seem unstable, most of all where that element is among its competing phases. In our tests, the formation energies of CoSb, Co₂P, Zr₂Co, HfCo₂, FeGe, FeSi and Cr₃Si lay about 0.1 to 0.2 eV per atom above measured ones, but those of Pt's alloys with Cr or Fe (CrPt₃, FePt, FePt₃ and Fe₃Pt) lay about as far below.", "r²SCAN can give a metal moments that are too large, or that the real one lacks, and can choose the wrong order."], "caution": "Some of these results are doubtful; see the notes after them.", "structure": {"cell": {"a": 2.864, "c": 14.14}, "sites": [["Co", "1a", 0, 0, 0], ["Co", "1d", 0.5, 0.5, 0.5], ["Co", "2g", 0, 0, 0.1998], ["Co", "2g", 0, 0, 0.4051], ["Ga", "2h", 0.5, 0.5, 0.0998], ["Ga", "2h", 0.5, 0.5, 0.3003]], "relaxed_in": "r²SCAN", "before_relaxation": {"source": "a calculated one from the Alexandria database", "space_group": "P4/mmm", "cell": {"a": 2.842, "c": 14.62}, "sites": [["Co", "1a", 0, 0, 0], ["Co", "1d", 0.5, 0.5, 0.5], ["Co", "2g", 0, 0, 0.2007], ["Co", "2g", 0, 0, 0.4038], ["Ga", "2h", 0.5, 0.5, 0.1009], ["Ga", "2h", 0.5, 0.5, 0.303]]}}, "values": {"formation_energy_eV_per_atom": -0.132, "energy_above_hull_meV_per_atom": 19, "cohesive_energy_eV_per_atom": 4.1, "band_gap_eV": 0.0, "states_at_fermi_level_per_eV_per_atom": 0.51, "unenhanced_sommerfeld_coefficient_mJ_per_K2_per_mol_of_atoms": 1.21, "density_g_per_cm3": 9.06, "volume_Å3_per_atom": 11.6, "magnetic_order": "ferrimagnetic", "kind_of_order_is_decided_in_this_method": false, "net_moment_μB_per_formula_unit": 2.42, "dimensions_of_bonding": 3, "is_polar": false, "nearest_neighbours_Å": {"Co–Co": 2.43, "Co–Ga": 2.47}, "neighbours": {"Co1": "8 Ga at 2.47 Å and 6 Co (2 at 2.83 and 4 at 2.86 Å)", "Co2": "8 Co at 2.43 Å and 2 Ga at 2.82 Å", "Co3": "8 Ga at 2.47 Å and 6 Co (1 at 2.83, 4 at 2.86 and 1 at 2.90 Å)", "Co4": "10 Co at 2.43 to 2.90 Å and 4 Ga at 2.51 Å", "Ga1": "8 Co at 2.47 Å and 6 Ga (1 at 2.82, 1 at 2.84 and 4 at 2.86 Å)", "Ga2": "9 Co (4 at 2.47, 4 at 2.51 and 1 at 2.82 Å) and 5 Ga (1 at 2.84 and 4 at 2.86 Å)"}, "lowest_mixture_of_other_formulas": [{"formula": "CoGa", "space_group": "Pm-3m", "share_of_atoms": 0.8, "formation_energy_eV_per_atom": -0.189, "structure_is_from": "the Materials Project"}, {"formula": "Co", "share_of_atoms": 0.2}], "energy_above_that_mixture_meV_per_atom": 19}, "notes_on_the_results": {"notes": ["The relaxed crystal is itself among the listed phases, one from Alexandria.", "The magnetic order is undecided, since the lowest states are too close to rank with confidence."]}, "run_times": {"relaxation_and_ground_state": ["The learned potential PET-OMat, first guess at the structure, which DFT may not use (10 atoms): 6 s on 4 vCPUs (Intel Xeon).", "r²SCAN single point, 5 runs (spin-polarised): from 67 s to 8.1 min (both of those: 20 atoms, 144 k-points, light settings) on 4 vCPUs (AMD EPYC), summing to 17 min.", "r²SCAN single point, 3 runs (20 atoms, 144 k-points, spin-polarised, light settings): 26 s to 4.4 min each on 16 vCPUs (AMD EPYC), summing to 5.4 min.", "r²SCAN relaxation, 6 runs (spin-polarised): from 11 s (10 atoms, 324 k-points, 5 steps) to 53 s (20 atoms, 243 k-points, 6 steps) on 16 vCPUs (AMD EPYC), summing to 3.1 min.", "r²SCAN single point, 8 runs (10 atoms, 288 k-points, light settings): from 11 s to 33 s (spin-polarised) on 4 vCPUs (AMD EPYC), summing to 2.3 min.", "r²SCAN single point, 13 runs (spin-polarised): from 12 s (20 atoms, 144 k-points, light settings) to 99 s (20 atoms, 420 k-points) on 16 vCPUs (AMD EPYC), summing to 5.7 min.", "r²SCAN single point with band energies (10 atoms, 864 k-points, bands at 198 k-points, spin-polarised): 21 s on 16 vCPUs (AMD EPYC).", "Together these used 5.2 vCPU-hours."]}}